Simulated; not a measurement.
{"formula": "Fe3Si4", "space_group": "C2/m", "property": "altermagnetism and spin splitting", "method": {"name": "r²SCAN", "program": "dft", "known_error": "Its classing of a given order agreed with a second analysis for all 137 antiferromagnets in our tests, so it is as sure as the calculated order and structure."}, "notes": ["In the calculated order, spins are parallel out to 3.63 Å, and opposed in all of the Fe2–Fe2 pairs at 4.03 Å and in none of the Fe1–Fe2 pairs at 4.23 Å. An element's sites are numbered as they come in the structure. The real crystal's pattern can be another.", "The remaining notes are on the crystal's structure and ground state.", "r²SCAN puts the magnetic metals Cr, Fe and Co too low in energy beside many of their compounds, so one that has been made can seem unstable, most of all where that element is among its competing phases.", "r²SCAN can give a metal moments that are too large, or that the real one lacks, and can choose the wrong order."], "values": {"is_altermagnet": false, "largest_spin_moment_within_a_sphere_μB": 2.01}, "structure": {"cell": {"a": 11.083, "b": 3.631, "c": 4.749, "beta": 105.84}, "sites": [["Fe", "2a", 0, 0, 0], ["Fe", "4i", 0.2102, 0, 0.3431], ["Si", "4i", 0.1808, 0, 0.8339], ["Si", "4i", 0.4367, 0, 0.6649]], "relaxed_in": "r²SCAN", "starting_structure": "a guess, made by putting other elements into a known structure and scaling its cell"}, "ground_state": {"method": "r²SCAN", "program": "dft", "energy_above_hull_meV_per_atom": 200, "magnetic_order": "antiferromagnetic"}, "notes_on_the_results": {"notes": ["It isn't an altermagnet, since a translation takes one spin's atoms to the other's, which makes the two spins' bands the same at every k-point. None of the orders that were searched is one."]}}